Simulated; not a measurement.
{"formula": "Ca2MgAu7", "space_group": "P-4m2", "property": "orbital make-up of the electronic states", "method": {"name": "r²SCAN, with Löwdin's projections of the states", "program": "our DFT code", "known_error": "In our tests on 61 crystals, our DFT code and VASP agreed within 0.05 eV on a centre and 1 point on a share nine times in ten, but another choice of orbitals often changes a share by 10 to 60% of itself, and typically moves a centre by 0.1 eV, or by 0.3 for an early metal's d and 0.7 for a metal's p."}, "notes": ["Our DFT code projects the states on free atoms' orbitals, made orthogonal by Löwdin's method, and our own script averages over energy, so counts and shares are approximate.", "A shell's centre is the mean energy of the middle 80% of its filled states, over all its element's atoms, and its marks are the means around their 10% and 90% points. Its count includes its share of the bonds, so a formally empty shell has one too.", "Energies are from the Fermi level, and states are counted down to −12 eV. A shell may have gaps between its marks, so its centre is a mean and needn't be a level. Weight in a distant band can pull a mark far out, and the centre too.", "Densities of states are of both spins, and are converged to about 5%, except beside narrow peaks and in dips. Those at the Fermi level are averaged over about 0.1 eV, so beside a steep edge they take in its tail.", "The empty d shell of Ca is projected on for the shares, and not for the counts.", "The d shell of Ca is wide enough to take in part of the neighbours' states, so its weight at the Fermi level can be too high.", "These states are calculated without spin–orbit coupling, which would split Au 5d."], "caution": "Some of these results are doubtful; see the notes after them.", "values": {"filled_shells": {"Au 5d": {"electrons_per_atom": 9.8, "centre_eV": -4.55, "lower_mark_eV": -6.0, "upper_mark_eV": -2.8}}, "states_at_the_fermi_level_per_eV_per_atom": 0.35, "mean_states_per_eV_per_atom_in_ranges_from_the_fermi_level": {"−1.5 to 0 eV": 0.26, "−0.3 to 0 eV": 0.39, "0 to 0.3 eV": 0.34, "0 to 1.5 eV": 0.38}, "shares_at_the_fermi_level_percent": {"Ca 3d": 19, "Au 5d": 13, "the rest": 68}, "states_at_the_fermi_level_per_eV_per_atom_of_its_element": {"Ca 3d": 0.33, "Au 5d": 0.066}}, "structure": {"cell": {"a": 3.972, "c": 13.448}, "sites": [["Ca", "2g", 0, 0.5, 0.2568], ["Mg", "1a", 0, 0, 0], ["Au", "1b", 0.5, 0.5, 0], ["Au", "1c", 0.5, 0.5, 0.5], ["Au", "1d", 0, 0, 0.5], ["Au", "2g", 0, 0.5, 0.6512], ["Au", "2g", 0, 0.5, 0.8516]], "relaxed_in": "r²SCAN", "starting_structure": "a calculated one from the Alexandria database"}, "ground_state": {"method": "r²SCAN", "program": "our DFT code", "energy_above_hull_meV_per_atom": 66, "magnetic_order": "none"}, "notes_on_the_results": {"notes": ["Within 1.5 eV of the Fermi level the density of states, per eV and atom and averaged over about 0.1 eV, is highest (0.42) at +1.05 eV. Within 1.5 eV of the Fermi level it is lowest (0.17) at −0.90 eV.", "The rest of the states lies in shells that aren't named, such as most elements' outer s, or in no orbital, as between the atoms. At the Fermi level it is so large that the named shells are a poor description. Most metals' empty p shells aren't projected on, so their neighbours' counts and shares take in part of that weight."]}, "run_times": {"this_property": ["Our DFT code, r²SCAN single point with density of states, 2 runs (10 atoms, 243 k-points, 1,445-point k-mesh for the density of states): 28 to 47 s each on 16 vCPUs.", "Of these, the runs added for the analysis of the shells (methods run: r²SCAN) used 7.5 vCPU-minutes.", "Of these, the runs added for the analysis of the Fermi level (methods run: r²SCAN) used 13 vCPU-minutes.", "A calculation may also rest on runs that weren't added for it."]}}